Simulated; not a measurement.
{"formula": "Cs3Zn2PaO6", "space_group": "P-3m1", "property": "relaxed structure and formation energy", "method": {"name": "r²SCAN", "program": "dft", "known_error": "On compounds of Pa to Cm in our tests, with or without rVV10, it missed over 50 measured formation enthalpies by 0.07 to 0.08 eV per atom and 147 volumes by 2.2% on average. Its competing phases and elements may have used any of our builds. Put on one zero, their energies agreed within 0.13 meV per atom in nine of ten, but about one magnetic run in fifty ended in another state."}, "notes": ["A learned potential took the relaxation's first steps, and DFT finished it. No distortion of lower symmetry was looked for, except any that an order of spins or orbitals brings, so the crystal may be unstable against one.", "The values with spin–orbit coupling rest on a further run, with no atom moved. All the others leave it out. With Pa to Cm we haven't tested the coupling's effect on the formation energy against measurement, and it can differ much between functionals and between programs.", "The hull is built from a list of measured and predicted phases of these elements, in the same method. Most of those were relaxed by a learned potential and then loosely by DFT, which in a few left the potential's cell as it was.", "In our tests the cohesive energies of Th to Cm missed by up to 1 eV per atom.", "A label such as Cs1 counts that element's sites, in the structure's order.", "The formation energy is relative to bcc Cs, hcp Zn, tetragonal Pa and O₂ molecules.", "Our list of phases has no other structure of this formula, so none was compared.", "Few compounds of Pa have been made, so a missing competing phase is likelier than usual.", "Protactinium has no stable isotope, so this crystal is radioactive.", "Where empty 5f levels set the gap, that in r²SCAN can be far narrower than a hybrid functional's, and we haven't tested it against measurement."], "structure": {"cell": {"a": 6.248, "c": 7.68}, "sites": [["Cs", "1a", 0, 0, 0], ["Cs", "2d", "1/3", "2/3", 0.2514], ["Zn", "2d", "1/3", "2/3", 0.6777], ["Pa", "1b", 0, 0, 0.5], ["O", "6i", 0.161, 0.839, 0.6728]], "relaxed_in": "r²SCAN", "before_relaxation": {"source": "a calculated one from the Alexandria database", "space_group": "P-3m1", "cell": {"a": 6.315, "c": 7.778}, "sites": [["Cs", "1a", 0, 0, 0], ["Cs", "2d", "1/3", "2/3", 0.254], ["Zn", "2d", "1/3", "2/3", 0.6784], ["Pa", "1b", 0, 0, 0.5], ["O", "6i", 0.1601, 0.8399, 0.6719]]}}, "values": {"formation_energy_eV_per_atom": -2.244, "energy_above_hull_meV_per_atom": 4, "cohesive_energy_eV_per_atom": 4.61, "band_gap_eV": 2.64, "gap_is_direct": false, "least_direct_gap_eV": 2.91, "density_g_per_cm3": 5.48, "volume_Å3_per_atom": 21.64, "magnetic_order": "none", "formation_energy_with_spin_orbit_eV_per_atom": -2.254, "band_gap_with_spin_orbit_eV": 2.58, "least_direct_gap_with_spin_orbit_eV": 2.91, "dimensions_of_bonding": 3, "is_polar": false, "nearest_neighbours_Å": {"Zn–O": 1.87, "Pa–O": 2.19, "Cs–O": 3.06}, "neighbours": {"Cs1": "6 O at 3.06 Å", "Cs2": "6 O at 3.18 Å [3 more O at 3.74 Å]", "Zn": "3 O at 1.87 Å [ZnO₃ trigonal plane]", "Pa": "6 O at 2.19 Å [PaO₆ octahedron]", "O": "1 Zn at 1.87 Å, 1 Pa at 2.19 Å and 3 Cs (1 at 3.06 and 2 at 3.18 Å)"}, "shortest_distances_of_other_pairs_Å": {"Cs–Zn": 3.27, "Cs–Pa": 3.84, "Zn–Pa": 3.86}, "lowest_mixture_of_other_formulas": [{"formula": "CsPaO3", "space_group": "Fd-3m", "share_of_atoms": 0.417, "formation_energy_eV_per_atom": -3.303, "structure_is_from": "our own calculations"}, {"formula": "Cs2Zn3O4", "space_group": "Ibam", "share_of_atoms": 0.375, "formation_energy_eV_per_atom": -1.529, "structure_is_from": "OQMD"}, {"formula": "Cs2ZnO2", "space_group": "P2_1/c", "share_of_atoms": 0.208, "formation_energy_eV_per_atom": -1.434, "structure_is_from": "the Materials Project"}], "energy_above_that_mixture_meV_per_atom": 4}, "notes_on_the_results": {"notes": ["Through its 3 O, Zn shares corners with 3 Pa. Through its 6 O, Pa shares corners with 6 Zn. That count leaves out Cs.", "The relaxed crystal is itself among the listed phases, one from Alexandria.", "No moments survive from a start with parallel spins.", "The band gap is indirect, from K to A. The least direct gap lies at A."]}, "run_times": {"relaxation_and_ground_state": ["The learned potential PET-MAD, first guess at the structure, which DFT may not use (12 atoms): 13 s on 4 vCPUs (AMD EPYC).", "r²SCAN single point, 3 runs (12 atoms): from 6 s (36 k-points) to 12 s (36 k-points, spin-polarised) on 4 vCPUs, summing to 26 s.", "r²SCAN relaxation (12 atoms, 36 k-points, 6 steps): 9 s on 4 vCPUs (AMD EPYC).", "r²SCAN single point with band energies, 2 runs (12 atoms, 36 k-points): 8 s (bands at 16 k-points) and 14 s (bands at 39 k-points) on 4 vCPUs.", "r²SCAN+SOC single point with band energies (12 atoms, 36 k-points, bands at 10 k-points): 7 s on 16 vCPUs (AMD EPYC).", "Together these used 6.5 vCPU-minutes."]}}